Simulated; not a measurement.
{"formula": "In5Te", "space_group": "Cm", "property": "orbital make-up of the electronic states", "method": {"name": "r²SCAN, with Löwdin's projections of the states", "program": "our DFT code", "known_error": "In our tests on 61 crystals, our DFT code and VASP agreed within 0.05 eV on a centre and 1 point on a share nine times in ten, but another choice of orbitals often changes a share by 10 to 60% of itself, and typically moves a centre by 0.1 eV, or by 0.3 for an early metal's d and 0.7 for a metal's p."}, "notes": ["Our DFT code projects the states on free atoms' orbitals, made orthogonal by Löwdin's method, and our own script averages over energy, so counts and shares are approximate.", "A shell's centre is the mean energy of the middle 80% of its filled states, over all its element's atoms, and its marks are the means around their 10% and 90% points. Its count includes its share of the bonds, so a formally empty shell has one too.", "Energies are from the Fermi level, and states are counted down to −17 eV. A shell may have gaps between its marks, so its centre is a mean and needn't be a level. Weight in a distant band can pull a mark far out, and the centre too.", "Densities of states are of both spins, and are converged to about 5%, except beside narrow peaks and in dips. Those at the Fermi level are averaged over about 0.1 eV, so beside a steep edge they take in its tail.", "The rest of the states lies in shells that aren't named, such as most elements' outer s, or in no orbital, as between the atoms.", "These states are calculated without spin–orbit coupling, which would split In 5p and Te 5p."], "caution": "The crystal's structure or ground state is in some doubt; see the notes after the results.", "structure": {"cell": {"a": 12.706, "b": 4.119, "c": 8.027, "beta": 123.53}, "sites": [["In", "2a", 0, 0, 0], ["In", "2a", 0.1116, 0, 0.7531], ["In", "2a", 0.3175, 0, 0.6595], ["In", "2a", 0.4592, 0, 0.4132], ["In", "2a", 0.7849, 0, 1.0691], ["Te", "2a", 0.6641, 0, 0.3203]], "relaxed_in": "r²SCAN", "starting_structure": "a calculated one from the Alexandria database"}, "values": {"filled_shells": {"In 5s": {"electrons_per_atom": 1.3, "centre_eV": -4.92, "lower_mark_eV": -7.8, "upper_mark_eV": -1.4}, "In 5p": {"electrons_per_atom": 1.7, "centre_eV": -3.31, "lower_mark_eV": null, "upper_mark_eV": -0.5}, "Te 5s": {"electrons_per_atom": 1.7, "centre_eV": -11.61, "lower_mark_eV": -12.4, "upper_mark_eV": -6.5}, "Te 5p": {"electrons_per_atom": 4.2, "centre_eV": -3.3, "lower_mark_eV": -6.2, "upper_mark_eV": -1.3}}, "states_at_the_fermi_level_per_eV_per_atom": 0.41, "mean_states_per_eV_per_atom_in_ranges_from_the_fermi_level": {"−1.5 to 0 eV": 0.41, "−0.3 to 0 eV": 0.42, "0 to 0.3 eV": 0.42, "0 to 1.5 eV": 0.46}, "shares_at_the_fermi_level_percent": {"In 5p": 71, "In 5s": 17, "Te 5p": 9, "Te 5s": 1, "the rest": 2}, "states_at_the_fermi_level_per_eV_per_atom_of_its_element": {"In 5s": 0.085, "In 5p": 0.35, "Te 5s": 0.034, "Te 5p": 0.22}}, "ground_state": {"method": "r²SCAN", "program": "our DFT code", "energy_above_hull_meV_per_atom": 84, "magnetic_order": "none"}, "notes_on_the_results": {"notes": ["Part of In 5p lies far down, among the s bands, which pull its lower mark down to −8.4 eV, so that isn't given as a value.", "Within 1.5 eV of the Fermi level the density of states, per eV and atom and averaged over about 0.1 eV, is highest (0.56) at the upper end of that range. Within 1.5 eV of the Fermi level it is lowest (0.34) at −1.25 eV.", "The remaining notes are on the crystal's structure and ground state.", "The crystal's relaxation moved far from the starting structure."]}, "run_times": {"this_property": ["Our DFT code, r²SCAN single point with density of states (6 atoms, 10×10×10 k-mesh, 18×18×18 k-mesh for the density of states): 1.8 min on 16 vCPUs (AMD EPYC)."]}}